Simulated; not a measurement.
{"series": "Scattering at Rh(111), with roughness on the atoms' scale", "what_changes": "the roughness", "about": "These values are gathered from the members' own records, and the series may have further members that aren't given here. A pair of members is compared in the methods that have both. The methods disagree on it if two put it in opposite orders, each by more than any stated margin, and it's otherwise too close to tell if one is within that margin. Signs are counted likewise. A percentage is null where the mean size is within the margin. Agreement between methods doesn't show that they're right.", "quantities": [{"quantity": "drift_lost", "methods_and_checks": ["Plane-wave PAW DFT in the DFT code gave the probabilities with which the face reflects each Bloch state at the Fermi level of a half-infinite crystal into each other one. Boltzmann's equation then gave what that costs a current along the face, with the crystal's own band velocities and one mean free path for all states. Nothing is fitted. Structures were relaxed in r²SCAN (with rVV10 under a sheet), in cells about 1 nm wide, but for steps and ordered layers. A learned potential first relaxed any defects and roughness, and annealed or melted any cover that was laid at random, which may have ordered. All methods share those structures. Faces and their endings were chosen by their geometry, and not by their energies. drift_lost is 0 for a face that keeps every electron's velocity along it, and 1 for a diffuse one, and it passes 1 where electrons are turned back. One minus it is the specularity that gives a thick film the same resistivity under Fuchs' boundary condition on this crystal's own Fermi surface. That isn't the one that the free-electron formula would fit, nor the share that keeps its wavevector. The added resistivity times the thickness is for one such face on a film that is much thicker than the mean free path, and doesn't depend on that path. Both are means over the current's directions in the face, unless one is named. A point defect's cross-section is the rise in drift_lost over the flat bare face's, times the area for each defect. The atoms are frozen. Left out are roughness on scales beyond the cell, any conduction by surface states or by a covering layer itself, collisions while an electron lingers at the face, and a thin film's own quantised bands. This method missed its lab check. The main method differed from 14 measured rises in resistivity of thin single-crystal films, of 6 elemental metals, by a factor of 1.8 on average (all too low), with a guessed roughness or cover and the other face diffuse. In the one magnet it was over fourfold too low. It differed from 12 measured effects of covering or roughening a face by a factor of 2.0 on average, and on differences between one metal's covers did hardly better than predicting none. Nearly all of those measurements are from one laboratory. No compound has a firm check. Earlier calculations of scattering at faces missed too. For adsorbates in eight small cells, a cutoff of 570 eV, a thicker slab and a denser self-consistent mesh each moved drift_lost by at most 1.5%, four times the summed k-points by at most 3% (but one bare face's by 7%), and a deeper and finer relaxation by at most 6%. Cells 1.5 times as wide moved it by at most 3% for four rough faces and by +13% for an oxidised one, and raised four lone adsorbates' cross-sections by 0 to 23%. A smearing of 0.2 eV can itself change a face's reflections. Quantum wave packets, in tight-binding models fitted to DFT, were run on wide unrelaxed films 4 to 10 nm thick, with a lifetime of 15 fs. Their rise over the bulk's resistivity was the following multiple of this model's for the same finite film: 1.07 to 1.4 for rough Cu(111) and Cu(100), 1.4 to 1.6 for rough Rh(111), 1.6 to 2.4 for rough Mo(100), 0.8 to 0.9 for flat Cu(111), 1.2 to 1.3 for flat Rh(111), and 1.6 to 1.9 for flat Mo(100). On flat Cu(100) they gave a rise of 2 to 4%, where this model gives under 0.5%."], "members": [{"member": "flat and bare", "r²SCAN": 0.634, "PBEsol": 0.623, "LAK": 0.654}, {"member": "a quarter of a further layer, on random sites", "note": "A whole layer of the conductor is 2.19 Å thick.", "r²SCAN": 0.878, "PBEsol": 0.868, "LAK": 0.905}, {"member": "half of a further layer, on random sites", "note": "A whole layer of the conductor is 2.19 Å thick.", "r²SCAN": 0.89, "PBEsol": 0.886, "LAK": 0.916}, {"member": "three quarters of a further layer, on random sites", "note": "A whole layer of the conductor is 2.19 Å thick.", "r²SCAN": 0.877, "PBEsol": 0.871, "LAK": 0.902}, {"member": "about half of a further layer, on the sites nearest to one point", "note": "It has one in each 100 Å². A whole layer of the conductor is 2.19 Å thick.", "r²SCAN": 0.877, "PBEsol": 0.868, "LAK": 0.903}, {"member": "about one further layer's atoms, heaped two layers high about one point", "note": "It has one in each 100 Å². A whole layer of the conductor is 2.19 Å thick.", "r²SCAN": 0.939, "PBEsol": 0.939, "LAK": 0.957}, {"member": "half of a further layer, as a strip between two straight steps", "note": "A whole layer of the conductor is 2.19 Å thick. Its steps are about 14.0 Å apart.", "r²SCAN": 0.82, "PBEsol": 0.808, "LAK": 0.842}], "agreement": {"margin": 0.02, "all methods": {"on_each_member's_sign": {"agree": 7, "disagree": 0}, "on_each_pair's_order": {"agree": 15, "disagree": 0, "too_close_to_tell": 6}}, "PBEsol against r²SCAN": {"on_each_member's_sign": {"agree": 7, "disagree": 0}, "on_each_pair's_order": {"agree": 15, "disagree": 0, "too_close_to_tell": 6}, "mean_difference": -0.00743, "mean_absolute_difference_as_percent_of_the_mean_size": 0.9, "mean_absolute_difference_in_changes_between_members_as_percent_of_their_mean_size": 5.1}, "LAK against r²SCAN": {"on_each_member's_sign": {"agree": 7, "disagree": 0}, "on_each_pair's_order": {"agree": 15, "disagree": 0, "too_close_to_tell": 6}, "mean_difference": 0.0234, "mean_absolute_difference_as_percent_of_the_mean_size": 2.8, "mean_absolute_difference_in_changes_between_members_as_percent_of_their_mean_size": 4.1}}}]}